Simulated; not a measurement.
{"step": "HCO* → CO* + H*", "face": "Ir(100)", "about": "Part of a network of reactions for the thermal atomic layer deposition of Ir on itself. The slab was cut from the crystal at rev-vdW-DF2's lattice (a = 3.859 Å), and is 7.7 Å thick, with its lowest 60% of atoms held. In rev-vdW-DF2 its surface energy is 22% above that of the lowest face that was tried, (111). In rev-vdW-DF2's tests of this slab with Cl, CO and an adatom, a finer k-mesh than the energies' moved an energy of adsorption by up to 0.009 eV (0.5%), a wider cell (where the site was the same) by 0.02 eV (0.9%), and more held layers by 0.06 eV (3.3%), where the percentages are of those energies' mean size. This face is as it was cut. A real clean Ir(100) takes on a denser, nearly hexagonal top layer, which many adsorbates undo, and which wasn't calculated.", "method": "Plane-wave PAW DFT in our DFT code. rev-vdW-DF2 made the structures and vibrations, from starts that learned potentials proposed, and r²SCAN+rVV10, optB88-vdW and RPBE are single points on those structures. optB88-vdW is close kin to rev-vdW-DF2, so their agreement shows little, and RPBE has no dispersion, so it binds large fragments too weakly. A star marks what is adsorbed. Each fragment is alone in its cell on a clean face, where a film that grows is crowded and rough. Energies are electronic, with no zero-point energy unless they say so. The slab is Ir80, with its lowest 48 atoms held, in a cell of 1.19 nm² by 25 Å, with a dipole correction. Its k-mesh is 2×2 shifted for structures and 3×3 shifted for energies, which are extrapolated from a Gaussian smearing of 0.2 eV. Each energy had a search for lower electronic states. rev-vdW-DF2's also tested for a magnet, and the other methods have spin only where it found one. Wavenumbers are with the slab held still, so by the reduced mass the stretch of a bond to one of its atoms is too low, by up to about half where that atom is much the lighter. Reactants and products are each at their lowest found, and apart, from runs that aren't among those timed here. Atoms count as bonded within 1.22 times the sum of their covalent radii plus 0.1 Å, and hollows of different stacking aren't told apart.", "search": "The learned potential PET-MAD began 18 scans and 40 guesses with the bonds half made, and refined the lowest, which it also tried at 24 other places. Another learned potential climbed from 32 copies of the lowest tops. DFT tried 2 of the lowest paths, and a lower one may exist. Moves between sites and conformers are taken to be faster than the step. One calculator jumped between all these structures, which is the likely cause of any warning on its trajectory's energy.", "known_errors": ["Against 15 barriers of small molecules on Ru, Rh, Ir and NiAl, derived from measurements (three are those of functionals that match molecular beams, one of them RPBE), the mean absolute error was 0.41 eV (46% of the mean size) in rev-vdW-DF2, 0.50 (55%) in r²SCAN+rVV10, 0.35 (39%) in optB88-vdW and 0.16 (18%) in RPBE. On average rev-vdW-DF2 put the 7 from the gas 0.56 eV (77%) too low, the 5 splittings on the surface 0.29 eV (31%) too low and the 3 recombinations 0.28 eV (22%) too high. In rev-vdW-DF2, 29 differences between them of over 0.2 eV (0.87 on average) were 58% off, and 86% had the right sign. So rev-vdW-DF2 missed our pass mark (0.2 eV and 25%, with differences under 50% off and 85% right in sign). RPBE met it. Trends between faces are barely tested. No measured case had a halogen, a precursor or a large ligand, or was on Mo or a silicide.", "A random 162 steps were searched again on PET-MAD alone, about three times as hard and from another seed. In rev-vdW-DF2 its top was over 0.1 eV lower (about 14% of a typical barrier) in 24, and that much higher in 11. Only 10 of the lower ones were converged saddles that lead to the products, and those were at most 0.5 eV lower.", "As a test of the program alone, VASP made r²SCAN+rVV10 single points on the same structures for 1099 steps of smaller fragments without spin. Its barriers differed from our DFT code's by a mean 0.004 eV (0.6% of their mean size), and by at most 0.03."], "outcome": "The top is a saddle that was converged on DFT's forces, with a negative curvature along its mode. DFT relaxations from its two sides gave the structures before and after it. Those could stop at 0.05 eV/Å, so either may be a shelf and no true minimum. The saddle's mode hardly changes the reacting C–H distance, so it's mainly another motion, such as a turn, a slide or an approach to the slab.", "top_above_the_reactants_eV": {"rev-vdW-DF2": 0.71, "r²SCAN+rVV10": 0.84, "optB88-vdW": 0.65, "RPBE": 0.41, "range": "0.43 eV, 66% of their mean size (0.19 eV without RPBE)"}, "reaction_energy_eV": {"rev-vdW-DF2": -0.87, "r²SCAN+rVV10": -0.95, "optB88-vdW": -0.91, "RPBE": -1.19, "range": "0.32 eV, 33% of their mean size (0.08 eV without RPBE)", "signs": "agree"}, "rates": {"about": "By transition-state theory, at kT/h over the highest in free energy of the top and the two sides, with no tunnelling, diffusion or count of equivalent paths. Where two fragments meet, a constant is per site, and is to be multiplied by both coverages. The adsorbate's atoms vibrate harmonically on a rigid slab, with imaginary modes and those under 50 cm⁻¹ raised to that, which understates the entropy of what is loosely bound.", "°C": [200, 300, 400], "forward": {"rev-vdW-DF2_zero_point_change_to_the_top_eV": -0.08, "rev-vdW-DF2_prefactor_over_the_top_at_300_°C_per_s": "8.7e+13", "log10_rate_constant_per_s": {"rev-vdW-DF2": [7.1, 8.4, 9.3], "r²SCAN+rVV10": [5.7, 7.2, 8.3], "optB88-vdW": [7.7, 8.9, 9.7], "RPBE": [10.3, 11.0, 11.5], "range": [4.6, 3.8, 3.2], "range_without_RPBE": [2.0, 1.7, 1.4]}}, "backward": {"rev-vdW-DF2_zero_point_change_to_the_top_eV": 0.03, "rev-vdW-DF2_prefactor_over_the_top_at_300_°C_per_s": "3.0e+12", "log10_rate_constant_per_s": {"rev-vdW-DF2": [-4.7, -1.7, 0.4], "r²SCAN+rVV10": [-6.9, -3.5, -1.2], "optB88-vdW": [-4.5, -1.5, 0.6], "RPBE": [-4.8, -1.8, 0.3], "range": [2.4, 2.0, 1.8], "range_without_RPBE": [2.4, 2.0, 1.8]}}}, "in_rev-vdW-DF2": {"apart": {"HCO*": "C to 2 Ir; O to 2 Ir", "CO*": "C to 1 Ir", "H*": "H to 2 Ir"}, "along_the_path": {"before": {"eV_against_the_top_on_the_structures_mesh": -0.52, "parting_C1–H2_Å": 1.11, "bonded": "C to 1 Ir; O to 1 Ir"}, "top": {"eV_against_the_top_on_the_structures_mesh": 0.0, "parting_C1–H2_Å": 1.17, "bonded": "C to 1 Ir"}, "after": {"eV_against_the_top_on_the_structures_mesh": -1.48, "parting_C1–H2_Å": 3.16, "bonded": "C to 1 Ir; H to 1 Ir"}}, "at_the_top": {"bonds_to_the_slab_Å": {"C1–Ir(s)": [2.01]}, "own_bonds_Å": {"C1–H2": 1.17, "C1–O3": 1.19}, "bader_charge_e": -0.11, "bader_charges_e": {"C1": 0.86, "H2": 0.06, "O3": -1.02}, "work_function_eV": {"clean": 5.81, "with_it": 5.96}, "d_band_centre_of_the_bonded_atoms_when_clean_eV": -2.02, "largest_move_of_a_slab_atom_Å": 0.07, "wavenumbers_cm-1": "125i 44 157 254 377 737 1064 1738 2124", "structure_Å": "C1 0.00 0.00 2.03; H2 0.00 -1.17 2.08; O3 0.00 0.66 3.02; Ir(s) 0.00 0.43 0.07"}}, "run_times": ["a search for a fragment's poses with the learned potential PET-MAD (83 atoms): 143 s on 16 vCPUs (AMD EPYC).", "a search for a step's saddles with the learned potential PET-MAD (83 atoms): 1,244 s on 16 vCPUs (Intel Xeon).", "rev-vdW-DF2 search for a saddle and its ends in our DFT code, with the learned potential PET-MAD choosing the steps (83 atoms): 2,880 s on 16 vCPUs (Intel Xeon).", "rev-vdW-DF2 relaxation of a slab in our DFT code (80 atoms): 58 s on 16 vCPUs (Intel Xeon).", "rev-vdW-DF2 single point on a slab in our DFT code, with a search for lower electronic states, 3 runs (80 to 83 atoms): 29 to 641 s each on 16 vCPUs (AMD EPYC).", "r²SCAN+rVV10 single point on a slab in our DFT code, with a search for lower electronic states, 2 runs (80 to 83 atoms): 193 to 614 s each on 16 vCPUs (AMD EPYC, Intel Xeon).", "optB88-vdW single point on a slab in our DFT code, with a search for lower electronic states, 2 runs (80 to 83 atoms): 49 to 245 s each on 16 vCPUs (AMD EPYC, Intel Xeon).", "RPBE single point on a slab in our DFT code, with a search for lower electronic states, 2 runs (80 to 83 atoms): 54 to 56 s each on 16 vCPUs (AMD EPYC).", "searches for saddles and their ends with a learned potential, and not DFT (83 atoms): 20 s on one shared H100.", "rev-vdW-DF2 force constants of an adsorbate by finite differences in our DFT code (83 atoms): 483 s on 16 vCPUs (AMD EPYC)."]}